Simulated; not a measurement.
{"property": "core-level binding energies and their shifts (XPS)", "surface": "Si(100)-(2×1), with one H on each dimer atom", "species": "What this step leaves on the surface.", "step": "Ligand exchange on a hydrogen-ended face, on Si(100)-(2×1), with one H on each dimer atom: Si₂Cl₆ binds at Si–H and loses Cl as HCl", "equation": "Si–H* + Si₂Cl₆ → Si–Si(SiCl₃)Cl₂* + HCl", "notation": "A star marks what is bound to the surface. SiCl₃ is trichlorosilyl.", "molecules": ["Si₂Cl₆, hexachlorodisilane (HCDS)", "HCl, hydrogen chloride"], "structure_from": "r²SCAN+rVV10 in our DFT code relaxed it, after a search with a learned potential. In that functional the step's energy is +0.30 eV, where a negative one is downhill. That doesn't show that the step occurs, and the product may have lower forms.", "series": ["Core levels after a step on several surfaces: Si₂Cl₆ binds at X–H and loses Cl as HCl, changing the surface", "Core levels after a step on Si(100)-(2×1), with one H on each dimer atom: a precursor of Si binds at Si–H and loses Cl as HCl, changing the rest of the precursor"], "slab": "The slab was cut from the bulk crystal, with 7 atomic layers and an H-capped back. The lowest 2 layers and their H are held. Here its cell has 58 Si, 23 H and 5 Cl in all, on 1.18 nm², which makes 0.85 of the added species per nm². This is the flat monohydride, whereas a wafer that was last cleaned in HF is rougher and richer in H.", "definition": "A binding energy is the energy that takes one electron out of that atom's core shell, with the other electrons relaxed and the nuclei held, as in the main line of an X-ray photoelectron spectrum (XPS). It counts from the clean face's vacuum level, with the substrate's own lines held where they are on the clean face, as spectra are aligned in practice. A measured spectrum counts from the sample's Fermi level, and so lies several eV lower, so it's the distances between the lines here, the substrate's included, that compare with one. A shift is this line less the other, so that a positive one is a higher binding energy. Its initial-state part is the change in the depth of the shell's Kohn–Sham level without a hole, and its final-state part is the rest, which is negative where the hole is better screened. Satellites, multiplets and vibrations are left out.", "method": "Plane-wave PAW DFT in VASP 6.6.1, in r²SCAN, HSE06 and PBEsol, all on that one structure, with a cutoff of 450 eV, real-space projectors, Gaussian smearing of 0.05 eV, a shifted 2×2 mesh, and the Coulomb kernel cut off across the vacuum. The PAW files are Si_GW, H and Cl_GW. Each energy is the difference of two self-consistent total energies, with and without the hole (ΔSCF). The hole is spherical and has no spin, and the rest of the core is frozen. The runs have no spin. The electron leaves the slab. Our own classical correction turns the thin slab, with a hole in every cell, into a thick solid with one hole. It treats the hole as a charge in a layered dielectric (after Komsa and Pasquarello, Phys. Rev. Lett. 110, 095505, 2013), whose permittivity is the slab's own answer to a field in r²SCAN. With a hole the bands' fillings are held, with few or no empty bands, so VASP's warnings of too few bands and of their order are expected. The energy is minimised until a step gains under 3 meV, or for at most 16 steps (twice, if those still gain over 30), in PBEsol from the ground state's orbitals, and then in each other functional from the last one's. That aims at the state which grows out of the ground state, though where the hole pulls an empty level down, electrons can drift into it. HSE06 took one point of that mesh, plus r²SCAN's change from there to the whole mesh. Charges are Bader's, from critic2, and count the hole's own. They're only a rough guide to a shift, since a hole makes its atom's basin swell, and the border between two atoms of one element moves easily. So a species' gain of Bader electrons overstates what the hole draws from the slab, most of all where its atom is bonded to the surface. A bond here is a distance within about 0.4 Å of the sum of two covalent radii. For H that is 0.3 Å, so a line's fragment may be named without an H that bridges to the surface.", "scale": "The calculation gives only differences, so each functional is made to match one measured line of each element, which no shift depends on: Si 2p3/2 at 107.1 eV in SiH4 gas (our estimate from the 107.3 eV that Ozaki et al., 2016 give for Si 2p, which we take for the doublet's centre); Cl 2p3/2 at 207.39 eV in HCl gas (as given by Beach, 1985).", "known_errors": "Our lab check was on bare and ended faces of Si, Ge, diamond and SiC, small organic molecules on Si and Ge, and bare III–V faces. r²SCAN missed 31 measured shifts between two lines of one element in one sample by 0.12 eV on average, or 25% of their mean size (HSE06 by 0.12 eV and PBEsol by 0.14 eV), and by 0.6 at most, and had the right sign in 24 of the 25 of 0.2 eV or more. It missed 6 distances between lines of unlike elements by 0.17 eV on average, or 0.06% (HSE06 by 0.16 eV and PBEsol by 0.24 eV), and by 0.3 at most. In a change of those from one species or surface to another it missed by 0.23 eV, or 25% of the changes' mean size. That met our own marks. It had no case like this one, with such a species on this sort of substrate, so these values' errors may be larger. On the molecules by which we chose the PAW files, r²SCAN's shifts differed on average from those of all-electron PySCF, whose whole core relaxes, by 0.18 eV for Si (7%; 6 molecules; 0.11 eV in the final-state part alone) and 0.09 eV for Cl (3%; 7 molecules; 0.03 eV in the final-state part alone). In tests on a few insulators and semiconductors, a line moved by 0.03 eV on average and 0.16 at most with the holes twice as far apart, at the same coverage (21 holes, in PBEsol); by 0.03 eV on average and 0.10 at most with a thicker slab (9 holes, in PBEsol); by 0.01 eV on average and 0.08 at most with a finer k-mesh (15 holes, in PBEsol); by 0.03 eV on average and 0.13 at most with a cutoff of 600 eV and exact projectors (9 holes, in r²SCAN). No shift of a surface species from a free molecule was checked against measurements, and such a one also has the error of the face's vacuum level. The lines are for this coverage, and include the field of the species in the other cells. In three PBEsol tests outside metals, a quarter of the coverage moved a line by 0.14 to 0.37 eV, or 14 to 27% of the species' change to the vacuum level. A line also depends on its structure: bonds 0.02 Å shorter moved one molecule's Hf 4f by 0.22 eV.", "substrate": {"about": "Its own lines are of a hole on one atom near the clean slab's middle, which is only 4 Å under its outermost atoms, moved by their initial-state shifts to the mean of that element's atoms there.", "binding_energy_eV": {"Si 2p3/2": {"r²SCAN": 103.85, "HSE06": 103.91, "PBEsol": 103.99}}, "standard_deviation_of_those_atoms'_levels_in_r²SCAN_eV": {"Si": 0.17}, "electronic_permittivity_in_the_slab's_middle_in_r²SCAN": 11.3, "change_of_the_vacuum_level_from_the_clean_face's_in_r²SCAN_eV": 0.3}, "lines": [{"line": "Si 2p3/2", "atom": "Si1", "which_is": "Si in Cl5Si2, bonded to 2 Cl and Si, and to Si of the surface", "atoms_like_it_with_itself": 1, "bond_lengths_ang": {"Cl": [2.06, 2.06], "Si": [2.33], "surface Si": [2.35]}, "height_over_the_clean_face's_outermost_heavy_atom_ang": 2.0, "binding_energy_eV": {"r²SCAN": 106.29, "HSE06": 106.39, "PBEsol": 106.21}, "shifts": [{"from": "the substrate's own line", "eV": {"r²SCAN": 2.44, "HSE06": 2.48, "PBEsol": 2.22}, "initial-state_part_in_r²SCAN_eV": 1.7, "final-state_part_in_r²SCAN_eV": 0.74}, {"from": "free Si2Cl6's Si bonded to 3 Cl and Si", "eV": {"r²SCAN": -2.89, "HSE06": -2.9, "PBEsol": -2.84}, "initial-state_part_in_r²SCAN_eV": -1.04, "final-state_part_in_r²SCAN_eV": -1.85}], "in_r²SCAN": {"bader_charge_without_and_with_the_hole_e": [1.33, 0.34], "species'_gain_of_bader_electrons_with_the_hole": 0.62, "correction_for_the_hole's_images_already_included_eV": 2.9}}, {"line": "Cl 2p3/2", "atom": "Cl2", "which_is": "Cl in Cl5Si2, bonded to Si", "atoms_like_it_with_itself": 5, "bond_lengths_ang": {"Si": [2.03]}, "height_over_the_clean_face's_outermost_heavy_atom_ang": 5.6, "binding_energy_eV": {"r²SCAN": 204.91, "HSE06": 204.91, "PBEsol": 204.82}, "shifts": [{"from": "free Si2Cl6's Cl bonded to Si", "eV": {"r²SCAN": -1.55, "HSE06": -1.56, "PBEsol": -1.6}, "initial-state_part_in_r²SCAN_eV": -0.35, "final-state_part_in_r²SCAN_eV": -1.2}], "in_r²SCAN": {"bader_charge_without_and_with_the_hole_e": [-0.73, 0.02], "species'_gain_of_bader_electrons_with_the_hole": 0.37, "range_of_the_like_atoms'_initial-state_shifts_from_this_one_eV": [-0.06, 0.05], "correction_for_the_hole's_images_already_included_eV": 3.42}}, {"line": "Si 2p3/2", "atom": "Si3", "which_is": "Si in Cl5Si2, bonded to 3 Cl and Si", "atoms_like_it_with_itself": 1, "bond_lengths_ang": {"Cl": [2.03, 2.04, 2.04], "Si": [2.33]}, "height_over_the_clean_face's_outermost_heavy_atom_ang": 3.9, "binding_energy_eV": {"r²SCAN": 107.45, "HSE06": 107.55, "PBEsol": 107.27}, "shifts": [{"from": "the substrate's own line", "eV": {"r²SCAN": 3.6, "HSE06": 3.64, "PBEsol": 3.28}, "initial-state_part_in_r²SCAN_eV": 2.36, "final-state_part_in_r²SCAN_eV": 1.24}, {"from": "free Si2Cl6's Si bonded to 3 Cl and Si", "eV": {"r²SCAN": -1.74, "HSE06": -1.75, "PBEsol": -1.78}, "initial-state_part_in_r²SCAN_eV": -0.39, "final-state_part_in_r²SCAN_eV": -1.35}], "in_r²SCAN": {"bader_charge_without_and_with_the_hole_e": [2.08, 1.35], "species'_gain_of_bader_electrons_with_the_hole": 0.39, "correction_for_the_hole's_images_already_included_eV": 3.19}}, {"line": "Si 2p3/2", "atom": "Si4", "which_is": "surface Si bonded to 3 Si, and to Si of the species", "atoms_like_it_with_itself": 1, "bond_lengths_ang": {"Si": [2.36, 2.36, 2.42], "species Si": [2.35]}, "height_over_the_clean_face's_outermost_heavy_atom_ang": 0.0, "binding_energy_eV": {"r²SCAN": 104.06, "HSE06": 104.16, "PBEsol": 104.19}, "shifts": [{"from": "the substrate's own line", "eV": {"r²SCAN": 0.21, "HSE06": 0.25, "PBEsol": 0.2}, "initial-state_part_in_r²SCAN_eV": 0.13, "final-state_part_in_r²SCAN_eV": 0.08}], "in_r²SCAN": {"bader_charge_without_and_with_the_hole_e": [0.1, -1.45], "correction_for_the_hole's_images_already_included_eV": 2.61}}], "agreement_of_the_functionals": {"shifts_whose_sign_they_agree_on": 6, "shifts_whose_sign_they_disagree_on": 0, "their_mean_span": "0.14 eV, or 7% of the shifts' mean size"}, "clean_face's_top_atoms'_binding_energies_in_r²SCAN_eV": ["Si bonded to H and 3 Si, 0.0 Å deep: 104.12", "Si bonded to 4 Si, 1.2 Å deep: 103.87"], "structure": {"about": "In Å, with z along the outward normal. The atoms with lines are numbered, and the rest of the species and the slab's nearest atoms follow.", "cell_ang": [[10.872, 0.0, 0.0], [0.0, 10.872, 0.0], [0.0, 0.0, 25.0]], "atoms": ["Si1 0.00 0.00 0.00", "Cl2 0.41 -0.30 3.61", "Si3 1.06 -1.00 1.82", "Si4 0.77 -0.78 -2.07", "Cl 0.73 -3.01 1.72", "Cl 3.07 -0.64 1.64", "Cl 0.30 2.03 0.18", "Cl -2.02 -0.33 0.22", "Si -1.03 -1.73 -3.26", "Si 1.72 1.01 -3.26", "Si 2.48 -2.49 -2.03", "H -2.33 -3.18 -0.64", "H 3.17 2.32 -0.64", "H -2.62 2.60 -0.62", "H 2.86 -2.87 -0.64", "H 0.14 5.28 -0.63", "H -5.29 -0.16 -0.64", "Si 2.99 -0.28 -4.75", "Si 0.27 -3.01 -4.75"]}, "run_times": ["the ground state of a slab in VASP, in PBEsol and then r²SCAN, with its answer to a field (86 atoms): 476 s on 16 vCPUs (AMD EPYC).", "the ground state of a slab in VASP, in PBEsol and then r²SCAN and then HSE06 (86 atoms): 630 s on 16 vCPUs (AMD EPYC).", "a core hole of a slab in VASP, in PBEsol and then r²SCAN, 4 runs (86 atoms): 276 to 778 s each on 16 vCPUs (AMD EPYC, Intel Xeon).", "a core hole of a slab in VASP, in PBEsol and then r²SCAN and then HSE06, 4 runs (86 atoms): 423 to 1,170 s each on 16 vCPUs (AMD EPYC, Intel Xeon)."]}